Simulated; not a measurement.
{"formula": "Pd4Au3Sn", "space_group": "I4/mmm", "property": "Mössbauer parameters", "of": {"nucleus": "119Sn"}, "method": {"name": "r²SCAN", "program": "dft", "known_error": "In our tests its isomer shifts missed 27 measured ones by 0.12 mm/s on average, and its splittings were typically a quarter off, and too large for tin(II)."}, "notes": ["The parameters are for atoms at rest. Velocities are for the γ ray of 23.87 keV. The splitting has the sign of eQVzz, for the excited level's tabulated quadrupole moment Q of −132 mb (Stone, IAEA, INDC(NDS)-0833, 2021).", "The isomer shift is against CaSnO₃ or SnO₂, from the density at the nucleus by a straight line that is fitted to the measured shifts of 27 sites. How well it ranks similar crystals hasn't been tested.", "Spin–orbit coupling is left out, which can move the gradients at and beside Au and Sn. In our tests it moved some heavy elements' by next to nothing, and Bi's in Bi₂Se₃ by over half."], "structure": {"cell": {"a": 4.221, "c": 14.779}, "sites": [["Pd", "8g", 0, 0.5, 0.123], ["Au", "2a", 0, 0, 0], ["Au", "4e", 0, 0, 0.2486], ["Sn", "2b", 0, 0, 0.5]], "relaxed_in": "r²SCAN", "starting_structure": "a calculated one from the Alexandria database"}, "values": {"sites": {"Sn": {"isomer_shift_mm_per_s": 1.59, "quadrupole_splitting_mm_per_s": 0.57, "Vzz_1e21_V_per_m2": -6.85, "asymmetry": 0, "Vzz_axis": "along c"}}}, "ground_state": {"method": "r²SCAN", "program": "dft", "energy_above_hull_meV_per_atom": 14, "magnetic_order": "none"}, "notes_on_the_results": {"notes": ["By Löwdin's projections, Sn's valence shell holds 1.41 s and 2.65 p electrons, of which the p orbital along the axis of Vzz holds 0.92 electrons, and the two across it 0.87 each on average. These counts move charge from anions to cations, so they compare only between sites with like neighbours, and to about 0.03 electron. In our tests an imbalance of under 0.2 electron followed the gradient poorly. In a few test crystals an s electron was worth about +3.6 mm/s of shift, and a p electron −0.4."]}, "run_times": {"this_property": ["r²SCAN single point with electric field gradients (8 atoms, 3,087 k-points): 14 s on 16 vCPUs (AMD EPYC).", "r²SCAN single point with electric field gradients (8 atoms, 1,728 k-points): 33 s on 4 vCPUs (AMD EPYC).", "r²SCAN single point (8 atoms, 800 k-points): 25 s on 4 vCPUs (AMD EPYC).", "Together these used 7.6 vCPU-minutes."]}}